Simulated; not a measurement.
{"material": "amorphous Hf₀.₆Sc₀.₄O₁.₃₁N₀.₃₃ on 4H-SiC", "family": "amorphous insulators on GaN and silicon carbide", "design": {"channel": "4H-SiC", "host": "Hf", "guest": "Sc", "share": 0.4, "nitrogen": 0.2}, "what": "band alignment of amorphous Hf₀.₆Sc₀.₄O₁.₃₁N₀.₃₃ on 4H-SiC(0001)", "method": "The line-up is the mean of 10 stacks in r²SCAN, and the insulator's edges are the median of 6 vibrating cells in dielectric-dependent PBE0. All were quenched with the learned potential PET-MAD. The channel's edges are HSE06's, with spin–orbit coupling. The code is our DFT code, but for the channel's lattice and spin–orbit shift and the permittivity, which are VASP's. The interfaces are abrupt, with no interlayer. A stack has a gap if r²SCAN gives it over 0.3 eV at its one k-point. The others are averaged in, and the barriers are unsound if they are the majority. The optical permittivity is from r²SCAN in VASP.", "check_against_measurements": {"summary": "Barriers for holes were compared with 18 photoemission values from three groups, mostly of simple oxides on GaN. A change of insulator within one group's values was 0.63 eV off, against 1.03 eV for predicting no change, but among the metal oxides alone it was hardly better than predicting no change. Barriers for electrons failed the same check (1.6 eV off, no better than no change), and oxynitrides, the interface's own dipole and the other properties are unchecked.", "properties": {"barrier for holes": {"bar": "missed, with an error in a change of 0.63 eV, where 0.5 was allowed and predicting no change gives 1.03", "least_change_taken_as_resolved": "0.65 eV"}}, "failed": {"barrier for electrons": "an error in a change of 1.63 eV, against a bar of 0.50 and 1.60 for predicting no change"}}, "known_limit": "Against 12 measured cases on GaN and SiC, ten of this method's conduction edges were within about 0.8 eV, as often high as low. MgO's was about 3 eV too low, and that of an oxide of Al and Ti 1.5 eV too high. So a change in the barrier for electrons between insulators was no better than predicting none.", "caveats": ["By our own rule, a cell is partly crystallised if its cations' strongest Bragg peak is over half a perfect crystal's. Glassy ones have 0.15 to 0.4 of it, and some lie between.", "The hybrid's gaps of these glasses can miss those of real films by about 2 eV either way. Silica's is 9.9 eV against a measured 8.9 (Afanas'ev and Stesmans, 2000), and MgO's barriers on GaN are 2.3 eV for holes and 0.1 for electrons, against a measured 1.2 and 2.8 (Supardan and colleagues, 2019)."], "against_photoemission": "This very pair wasn't compared. In the check's HfO₂ on 4H-SiC, the insulator's conduction edge over the channel's valence edge is 0.23 eV above one group's measured value, and the barrier for holes is 0.57 eV above one group's measured value. Nitrogen moves the valence edge, and this design may miss by another amount.", "percent_of_stacks_with_a_gap": 100.0, "channel_gap_ev": 3.137, "values": {"electron_barrier_ev": 0.143, "hole_barrier_ev": 1.302, "insulator_gap_ev": 4.583, "density_g_cm3": 7.274, "optical_permittivity": 4.749}, "standard_errors_of_sampling": {"electron_barrier_ev": 0.103, "hole_barrier_ev": 0.065, "insulator_gap_ev": 0.111, "density_g_cm3": 0.07, "optical_permittivity": 0.066}, "partly_crystallised_but_counted_with_the_rest": {"stacks": "1 of 10", "cells_of_the_glass": "0 of 6"}, "definitions": "The barrier for holes is the channel's valence edge less the insulator's, and that for electrons is the insulator's conduction edge less the channel's. By our own rule, the glass's valence edge passes over one filled level for every 20 anions, which in oxides usually puts it 0.2 to 0.7 eV under the highest, and with nitrogen can put it further. Its conduction edge passes over up to as many empty levels that are spread over fewer than ten atoms.", "run_times": ["r²SCAN and HSE06 on the channel's crystal in our DFT code (8 atoms): 8 s on 16 vCPUs (Intel Xeon).", "melt, quench and vibrations of the glass with PET-MAD, 6 runs (105 atoms): 1,985 to 2,296 s each on 4 vCPUs (AMD EPYC).", "r²SCAN relaxation of the glass in our DFT code, 6 runs (105 atoms): 165 to 854 s each on 16 vCPUs (AMD EPYC, Intel Xeon).", "levels of the glass in our DFT code, once with HSE06 and twice with dielectric-dependent PBE0, 6 runs (105 atoms): 443 to 799 s each on 16 vCPUs (AMD EPYC, Intel Xeon).", "melt and quench of the insulator on the channel with PET-MAD, 10 runs (279 atoms): 858 to 1,292 s each on 16 vCPUs (AMD EPYC, Intel Xeon).", "r²SCAN relaxation of the stack in our DFT code, 10 runs (375 atoms): 263 to 704 s each on 16 vCPUs (AMD EPYC, Intel Xeon)."]}